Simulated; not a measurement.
{"formula": "Ca4Ti3O10", "space_group": "I4/mmm", "property": "orbital make-up of the electronic states", "method": {"name": "r²SCAN, with Löwdin's projections of the states", "program": "our DFT code", "known_error": "In our tests on 61 crystals, our DFT code and VASP agreed within 0.05 eV on a centre and 1 point on a share nine times in ten, but another choice of orbitals often changes a share by 10 to 60% of itself, and typically moves a centre by 0.1 eV, or by 0.3 for an early metal's d and 0.7 for a metal's p."}, "notes": ["Our DFT code projects the states on free atoms' orbitals, made orthogonal by Löwdin's method, and our own script averages over energy, so counts and shares are approximate.", "A shell's centre is the mean energy of the middle 80% of its filled states, over all its element's atoms, and its marks are the means around their 10% and 90% points. Its count includes its share of the bonds, so a formally empty shell has one too.", "What a shell has below the lowest energy that is counted, as in the 2s bands of N, O and F, is left out, so its count can be short.", "Energies are from the valence-band top, and states are counted down to −12 eV. A shell may have gaps between its marks, so its centre is a mean and needn't be a level. Weight in a distant band can pull a mark far out, and the centre too.", "The shares of the highest filled and the lowest empty state are means over any states that are degenerate with them. Those within 0.3 eV can differ, since a flatter band nearby can outweigh that state.", "The rest of the states lies in shells that aren't named, such as most elements' outer s, or in no orbital, as between the atoms. Most metals' empty p shells aren't projected on, so their neighbours' counts and shares take in part of that weight.", "The empty d shell of Ca is projected on for the shares, and not for the counts.", "The d shell of Ca is wide enough to take in part of the neighbours' states, so its weight in the filled states can be too high.", "The remaining notes are on the crystal's structure and ground state.", "The gap in r²SCAN is typically 20 to 30% too narrow, by our tests."], "caution": "The crystal's structure or ground state is in some doubt; see the notes after the results.", "structure": {"cell": {"a": 3.847, "c": 27.157}, "sites": [["Ca", "4e", 0, 0, 0.2968], ["Ca", "4e", 0, 0, 0.4309], ["Ti", "2a", 0, 0, 0], ["Ti", "4e", 0, 0, 0.1435], ["O", "4c", 0, 0.5, 0], ["O", "4e", 0, 0, 0.0709], ["O", "4e", 0, 0, 0.2141], ["O", "8g", 0, 0.5, 0.1418]], "relaxed_in": "r²SCAN", "starting_structure": "a calculated one from the Open Quantum Materials Database"}, "values": {"filled_shells": {"Ti 3d": {"electrons_per_atom": 2.0, "centre_eV": -3.57, "lower_mark_eV": -4.6, "upper_mark_eV": -1.8}, "O 2p": {"electrons_per_atom": 5.1, "centre_eV": -2.35, "lower_mark_eV": -4.3, "upper_mark_eV": -0.7}}, "shares_within_0.3_eV_of_the_valence_band_top_percent": {"O 2p": 97, "Ca 3d": 2, "the rest": 1}, "shares_within_0.3_eV_of_the_conduction_band_bottom_percent": {"Ti 3d": 93, "Ca 3d": 4, "O 2p": 3}, "shares_of_the_highest_filled_state_percent": {"O 2p": 99, "Ca 3d": 1, "the rest": 1}, "shares_of_the_lowest_empty_state_percent": {"Ti 3d": 95, "Ca 3d": 5}}, "ground_state": {"method": "r²SCAN", "program": "our DFT code", "energy_above_hull_meV_per_atom": 51, "magnetic_order": "none"}, "notes_on_the_results": {"notes": ["The remaining notes are on the crystal's structure and ground state.", "Another structure of this formula, one from the Materials Project in space group Pbca, lies 44 meV per atom below the crystal."]}, "run_times": {"this_property": ["Our DFT code, r²SCAN single point with density of states, 2 runs (17 atoms, 7×7×7 k-mesh, 15×15×15 k-mesh for the density of states): 26 to 30 s each on 16 vCPUs (AMD EPYC).", "Of these, the runs added for the analysis of the shells (methods run: r²SCAN) used 8.0 vCPU-minutes.", "Of these, the runs added for the analysis of the band edges (methods run: r²SCAN) used 6.9 vCPU-minutes.", "A calculation may also rest on runs that weren't added for it."]}}